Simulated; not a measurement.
{"formula": "EuO", "space_group": "Fm-3m", "property": "relaxed structure and ground state", "method": {"name": "RPBE", "program": "dft", "in_general": "The crystal is relaxed with density functional theory in a plane-wave PAW code, using RPBE, a GGA functional, with spin. DFT starts from a learned potential's guess (PET-MAD or PET-OMat) where that lies near the starting structure, and from the starting structure too where the guess goes far. A few collinear magnetic orders are tried wherever a moment survives, and the relaxation keeps the starting symmetry unless such an order lowers it. All this is at 0 K, for perfectly ordered crystals, without zero-point energy, spin–orbit coupling, a Hubbard U or long-range dispersion forces.", "caveats": ["The ground state's runs didn't search the filling of the open d or f shell, so a state of lower energy, perhaps with a gap, may have been missed."]}, "notes": ["Eu's 4f electrons are in the valence. Functionals often place such levels poorly, and we haven't tested RPBE on them."], "structure": {"cell": {"a": 5.134}, "sites": [["Eu", "4a", 0, 0, 0], ["O", "4b", 0.5, 0.5, 0.5]], "relaxed_in": "RPBE", "starting_structure": "a measured one from the Crystallography Open Database", "before_relaxation": {"space_group": "Fm-3m", "cell": {"a": 5.144}, "sites": [["Eu", "4a", 0, 0, 0], ["O", "4b", 0.5, 0.5, 0.5]]}}, "values": {"volume_Å3_per_atom": 16.92, "density_g_per_cm3": 8.24, "formation_energy_eV_per_atom": -2.586, "band_gap_eV": 0.0, "magnetic_order": "ferromagnetic", "net_spin_moment_μB_per_formula_unit": 7.0, "largest_atomic_spin_moment_μB": 6.63}, "measured": ["Measured at an unlisted temperature: a = 5.144 Å (Wyckoff, Crystal Structures, volume 1, 1963; COD 9008633). The relaxed volume is 0.6% smaller."], "notes_on_the_results": {"notes": ["Relaxed EuO: space group Fm-3m, 2 atoms in the primitive cell, 16.92 Å³ per atom, 8.24 g/cm³", "Neighbours: Eu has 6 O at 2.57 Å [EuO₆ octahedron]. O has 6 Eu at 2.57 Å. The shortest Eu–Eu distance is 3.63 Å.", "Formation energy: −2.586 eV per atom, from hcp Eu (space group P6_3/mmc, ferromagnetic in RPBE; RPBE puts this form 24 meV per atom lower than bcc Eu) and O₂ molecules.", "Magnetism: ferromagnetic, with a net moment of 7.00 μB per formula unit (μ₀M = 2.411 T). The pairs that O bridges at over 140° are Eu–O–Eu at 5.13 Å (180°). The moments within atomic spheres, whose radii are about 0.4 of each atom's shortest bond and so grow with it, are Eu 6.63, O −0.09 μB.", "This is the lowest state found from six collinear starts. On the structure relaxed from parallel spins, rougher runs with fewer k-points give the states these energies in meV per Eu, by the share of Eu–Eu pairs that are opposed: parallel, 0; 1/4 at 3.63 Å and half at 5.13 Å, +26; 1/3 at 3.63 Å and 1/3 at 5.13 Å, +32; 2/3 at 3.63 Å and none at 5.13 Å, +54; half at 3.63 Å and all at 5.13 Å, +62. With each relaxed and with the full k-points, the best other state of short period lies 53 meV per Eu higher. An order that turns over less often, as with two layers up and two down, or unevenly, as with one spin in four, lies closer to parallel spins, at +25 meV per Eu with the full k-points, but isn't counted as the best other state. The list leaves out further states, from +64 up.", "Band gap (RPBE): none, so it is a metal. The density of states at the Fermi level, averaged over about 0.1 eV, is 0.46 per eV per atom. Its spin polarisation is 92%, in favour of the majority spin. It is on the verge of being a half-metal, and isn't counted as one: the minority spin has a gap of 3.72 eV, with the Fermi level within 0.05 eV of its upper edge."]}, "run_times": {"this_calculation": ["RPBE single point, 7 runs (spin-polarised): from 1 s (2 atoms, 8×8×8 k-mesh, light settings) to 29 s (8 atoms, 128 k-points, light settings) on 4 vCPUs (Intel Xeon), summing to 77 s.", "RPBE single point (8 atoms, 2,000 k-points, spin-polarised): 24 s on 16 vCPUs (Intel Xeon).", "RPBE relaxation, 4 runs (spin-polarised): from 11 s (2 atoms, 14×14×14 k-mesh, 5 steps) to 78 s (4 atoms, 500 k-points, 4 steps) on 4 vCPUs (Intel Xeon), summing to 2.1 min.", "RPBE relaxation, 2 runs (spin-polarised): 26 s (4 atoms, 2,916 k-points, 4 steps) and 33 s (8 atoms, 338 k-points, 6 steps) on 16 vCPUs (Intel Xeon).", "RPBE single point with band energies, 2 runs (2 atoms, 20×20×20 k-mesh, spin-polarised): 9 s (bands at 3 k-points) and 39 s (bands at 199 k-points) on 4 vCPUs (Intel Xeon).", "Together these used 39 vCPU-minutes."]}}